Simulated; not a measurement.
{"formula": "TiW3", "space_group": "P4/mmm", "property": "pair of antisites", "of": {"defect": "Ti and W on each other's sites", "charge": 0}, "method": {"name": "r²SCAN supercell, relaxed in a fixed cell", "program": "dft", "known_error": "It wasn't checked against measurement; in our tests larger cells changed it by up to 0.52 eV, and may change it by more where the two atoms aren't neighbours or leave their sites."}, "notes": ["Two nearby atoms of unlike elements, from among Ti and W, were exchanged in a supercell of 48 atoms that repeats every 9.4 Å, and all atoms were relaxed in the fixed cell.", "An element's sites are numbered in the order in which the structure lists them.", "The values leave out spin–orbit coupling."], "caution": "The crystal's structure or ground state is in some doubt; see the notes after the results.", "values": {"energy_to_exchange_two_nearby_atoms_eV": -0.42}, "structure": {"cell": {"a": 4.479, "c": 3.147}, "sites": [["Ti", "1a", 0, 0, 0], ["W", "1c", 0.5, 0.5, 0], ["W", "2e", 0, 0.5, 0.5]], "relaxed_in": "r²SCAN", "starting_structure": "a calculated one from the Alexandria database"}, "ground_state": {"method": "r²SCAN", "program": "dft", "energy_above_hull_meV_per_atom": 59, "magnetic_order": "none"}, "notes_on_the_results": {"notes": ["The cheapest pair is Ti–W2 (2.74 Å), whose exchange takes −0.42 eV. Since that is below zero, the crystal is lower with some atoms exchanged than in this order.", "The mean distance to the atoms that were nearest to each site goes from 2.74 to 2.72 Å with W on Ti's site (7 W and 1 Ti) and from 2.74 to 2.76 Å with Ti on W2's site (5 W and 3 Ti).", "A learned potential (PET-OMat) gave DFT its first guesses, and found no other low minimum by pushing the atoms around this pair, leaving aside any in which it goes back. Also relaxed: Ti–W1 (3.17 Å), 0.36 eV higher. That comparison is only on the relaxation's coarser k-points.", "The remaining notes are on the crystal's structure and ground state.", "Another structure of this formula, one built by analogy with a form of TiMo₃, in space group Immm, lies 36 meV per atom below the crystal."]}, "run_times": {"this_property": ["The learned potential PET-OMat, relaxations of a supercell with an antisite pair (48 atoms, 2 defect positions): 20 s on 16 vCPUs (Intel Xeon).", "r²SCAN relaxation in a fixed cell, 3 runs (48 atoms, 3×3×3 k-mesh): from 79 s (4 steps) to 1.7 min (5 steps) on 16 vCPUs (Intel Xeon), summing to 4.6 min.", "r²SCAN single point, 6 runs: from 27 s (4 atoms, 2,520 k-points) to 6.5 min (48 atoms, 210 k-points) on 16 vCPUs (Intel Xeon), summing to 17 min.", "r²SCAN single point (4 atoms, 324 k-points): 12 s on 4 vCPUs (Intel Xeon).", "Together these used 5.7 vCPU-hours.", "Its runs, timed or not, include those on the perfect crystal."]}}